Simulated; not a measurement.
{"series": "The residual resistivity of IrAl (CsCl type) with N between the sites (begun at the place that a learned potential chose)", "what_changes": "their number", "about": "These values are gathered from the members' own records, and the series may have further members that aren't given here. A pair of members is compared in the methods that have both. The methods disagree on it if two put it in opposite orders, each by more than any stated margin, and it's otherwise too close to tell if one is within that margin. Signs are counted likewise. A percentage is null where the mean size is within the margin. Agreement between methods doesn't show that they're right.", "quantities": [{"quantity": "the residual resistivity, in µΩ·cm", "methods_and_checks": ["The Kubo–Greenwood formula on plane-wave DFT in VASP, with our own extrapolation from an added scattering rate η to none, in three random supercells of about 200 sites, with their atoms at rest after relaxations by a learned potential and then PBEsol. That potential alone chose the place between the sites. The cells' scatter leaves a value unsure by several per cent or more, in all the methods alike, so close members' order is unsure. We didn't calculate whether a crystal would hold so much disorder. We compared about 680 of our results with about 3 defects for each 100 sites, in PBEsol, with the dilute limit by another method and program, which they needn't match exactly. In hosts with ample carriers, about 530 defects with no spin gave a median of 0.99 times that limit, with four fifths between 0.78 and 1.22 times, and all between 0.3 and 2.5. Another 70 weak scatterers, whose limit is under 5 µΩ·cm, gave 0.8 to 2.3 times, and 34 that were run with spin 0.2 to 1.9. In semimetals and other hosts with few carriers, 46 gave 0.1 to 3.3 times. That leaves out the cases that we call unresolved and ten whose guests lay in another place, and no larger amount was compared. The functionals share these errors, so their spread is no bound on them. This method narrowly passed its lab check on crystals. r²SCAN (or PBEsol, for three with moments) was off by a factor of 1.32 on average, where our limit for passing is 1.35, against the measured residual resistivities of 21 crystals with 2 to 26% of vacancies or solutes. It gave 0.6 to 1.3 times the measured value, but 3.5 times for one nitride whose perfect crystal is unstable. It put in the right order all ten pairs that differ only in amount, and whose measured values differ by over 20%. None had interstitials or exchanged atoms, and none was of NiAl, TiN, Ru, Mo, Rh or Ir."], "members": [{"member": "2.8 for each 100 of all its sites", "note": "In r²SCAN, PBEsol and LDA a higher range of η moves the value by over 20%. Spin–orbit coupling, which these values lack, raised the resistivity of a lone defect of their sort by 18% in our other runs. ", "r²SCAN": 65.5, "PBEsol": 73.3, "LDA": 73.4}, {"member": "6.1 for each 100 of all its sites", "note": "Spin–orbit coupling, which these values lack, raised the resistivity of a lone defect of their sort by 18% in our other runs. ", "r²SCAN": 118.0, "PBEsol": 118.0, "LDA": 117.0}, {"member": "11.8 for each 100 of all its sites", "note": "Spin–orbit coupling, which these values lack, raised the resistivity of a lone defect of their sort by 18% in our other runs. ", "r²SCAN": 207.0, "PBEsol": 194.0, "LDA": 191.0}], "agreement": {"margin": 2.0, "all methods": {"on_each_member's_sign": {"agree": 3, "disagree": 0}, "on_each_pair's_order": {"agree": 3, "disagree": 0}}, "PBEsol against r²SCAN": {"on_each_member's_sign": {"agree": 3, "disagree": 0}, "on_each_pair's_order": {"agree": 3, "disagree": 0}, "mean_difference": -1.73, "mean_absolute_difference_as_percent_of_the_mean_size": 5.3, "mean_absolute_difference_in_changes_between_members_as_percent_of_their_mean_size": 14.7}, "LDA against r²SCAN": {"on_each_member's_sign": {"agree": 3, "disagree": 0}, "on_each_pair's_order": {"agree": 3, "disagree": 0}, "mean_difference": -3.03, "mean_absolute_difference_as_percent_of_the_mean_size": 6.4, "mean_absolute_difference_in_changes_between_members_as_percent_of_their_mean_size": 16.9}}}]}